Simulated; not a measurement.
{"formula": "TiRhZn2", "space_group": "P2_1/m", "property": "plasma frequency and Fermi velocity", "method": {"name": "r²SCAN", "program": "The DFT code and BoltzTraP2 26.3.1", "known_error": "In our tests on 28 metals, its plasma frequencies missed the measured ones by 13% in the median and were mostly too high, most of all in the magnets Fe and FeSn, at 1.7 and 2.6 times the measured."}, "notes": ["BoltzTraP2 interpolated the bands from 1332 irreducible k-points. The sums over the Fermi surface are at 300 K, without spin–orbit coupling. The plasma frequency is Drude's, unscreened. All electrons are taken to have one mean free path λ, which isn't calculated. Correlations that make electrons heavier are left out."], "values": {"plasma_frequency_eV": 3.69, "rms_fermi_velocity_1e5_m_per_s": 3.63, "resistivity_times_mean_free_path_1e-16_ohm_m2": 14.7, "lowest_plasma_frequency_eV": 3.02, "highest_plasma_frequency_eV": 4.7, "resistivity_times_mean_free_path_along_best_axis_1e-16_ohm_m2": 10.5, "resistivity_times_mean_free_path_along_worst_axis_1e-16_ohm_m2": 18.5}, "structure": {"cell": {"a": 5.328, "b": 4.272, "c": 5.423, "beta": 112.55}, "sites": [["Ti", "2e", 0.1383, 0.25, 0.367], ["Rh", "2e", 0.6506, 0.25, 0.3742], ["Zn", "2e", 0.1859, 0.25, 0.8759], ["Zn", "2e", 0.6709, 0.25, 0.8644]], "relaxed_in": "r²SCAN", "starting_structure": "a calculated one from the Alexandria database"}, "ground_state": {"method": "r²SCAN", "program": "dft", "energy_above_hull_meV_per_atom": 71, "magnetic_order": "none"}, "notes_on_the_results": {"notes": ["The plasma frequency is 4.70 eV at 16° from the normal to the bc plane, 3.09 along b and 3.02 at 16° from c, with a root mean square of 3.69. On their own k-mesh, these sums have 0.56 states per eV and atom at the Fermi level.", "The resistivity times λ is 10.5 × 10⁻¹⁶ Ω m² at 8° from the normal to the bc plane, 18.3 along b and 18.5 at 8° from c, with a harmonic mean of 14.7."]}, "run_times": {"this_property": ["r²SCAN single point with band energies, 5 runs (8 atoms, 420 k-points): from 8 s (bands at 500 k-points) to 14 s (bands at 320 k-points) on 16 vCPUs, summing to 55 s.", "BoltzTraP2, band interpolation and Boltzmann transport, 3 runs (8 atoms, 5 bands): from 3 s (185 irreducible k-points) to 8 s (1,332 irreducible k-points) on 4 vCPUs (AMD EPYC), summing to 15 s.", "Together these used 16 vCPU-minutes."]}}